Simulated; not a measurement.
{"material": "amorphous SiO₂/largely crystalline HfO₂ with an oxide layer of 75% Gd and 25% Ba", "family": "dipole layers between amorphous silica and largely crystalline hafnia", "design": {"dopant": "Ba", "codopant": "Gd", "share": 75}, "added_cations_1e14_per_cm2": {"Ba": 1.81, "Gd": 5.44}, "method": "Learned potentials made this structure. NEP89 quenched the two films, and PET-MAD relaxed them, and then, with every mass set to 25 u, melted the middle of the stack at 5000 K, held it at 3200 K for 4.5 ps, cooled it to 1400 K in 9 ps and then to 100 K, and relaxed it. r²SCAN in VASP at 420 eV (PAW, Γ point, dipole correction) then relaxed it for up to 12 steps, towards 0.12 eV/Å. Atoms tagged 0 stayed where the potentials put them, and those tagged 2 moved as one body. A threshold shift is the vacuum step of a blank, which is the same stack with a layer of HfO₂, less this stack's. The learned potential is poor for open 4f shells, so it melted Y in place of Gd, and only the DFT relaxation tells the two apart. There Gd is trivalent, with its 4f electrons held in the core, so their levels are left out of the gap. Our DFT code has no PAW file of Eu, Gd or Yb with 4f in the core, so VASP calculated these cells. The undoped ones are our DFT code's.", "check_against_measurements": "This method missed its check: for six elements, differences between mean shifts were 0.32 V off, where 0.25 was allowed and predicting no change gives 0.44. That supports a large change's direction, and not its size. The other quantities are unchecked. No measured shift was compared for Ba. Measured with Gd alone, in other stacks: about −0.35 V from a cap of unknown dose, though +0.11 V without the gate's silicon overlayer (Caraveo-Frescas et al., Applied Physics Letters, 2012).", "limits": "There is no silicon channel, gate metal or fixed charge, and the layer was put at the interface by hand. The potentials have no explicit long-range electrostatics. PET-MAD's energies favour large dipoles more than r²SCAN's do, so it probably exaggerates differences between layers. The slab's free faces can set its gap. The melt's height is fixed by an assumed volume for each oxide, which the added thickness mostly repeats.", "note": "This is one small glass. Its step scatters from glass to glass by 0.6 to 1.2 V, depending on the layer, so only the mean of many is a prediction. A state's shares are of its weight inside VASP's PAW spheres, and another division would give other shares.", "zero_of_the_shifts": "The blank only adds HfO₂ to HfO₂, which should shift nothing, yet its vacuum step lies 0.26 ± 0.05 V from that of the stack with no layer, for an unknown cause. So the zero of these shifts is unsure by about that much, and those from the blank were mostly more negative than the measured ones.", "threshold_shift_of_all_cells_V": {"mean": -0.857, "standard_error": 0.074, "cells": 128, "mean_from_the_stack_with_no_layer": -0.592}, "r2SCAN": {"vacuum_step_hafnia_less_silica_eV": -0.444, "slab_gap_eV": 4.507, "highest_filled_state_shares": {"O": 0.88, "Si": 0.0, "Hf": 0.09, "Gd": 0.03, "Ba": 0.0}, "lowest_empty_state_shares": {"O": 0.14, "Si": 0.0, "Hf": 0.81, "Gd": 0.05, "Ba": 0.0}, "threshold_shift_V": -0.833, "largest_force_left_eV_per_angstrom": 0.115, "dopants": {"Ba": {"effective_coordination_number": 4.62, "oxygen_bond_angstrom": 2.675, "share_of_its_oxygens_on_Si": 0.73, "share_of_its_oxygens_on_Hf": 0.36}, "Gd": {"effective_coordination_number": 5.01, "oxygen_bond_angstrom": 2.264, "share_of_its_oxygens_on_Si": 0.48, "share_of_its_oxygens_on_Hf": 0.59}}, "Si_O_Si_bridges": 40, "oxygens_on_one_Si": 16, "O_O_bonds": 0}, "structure_from_the_learned_potentials": {"cell_angstrom": [10.5, 10.5, 30.0], "elements": "O O O O O O Si O Si Si Si O O O O O Si Si Si O O O O O O Si Si Si O O O Si O O O O Si O O O O Si O O O O Si Si O O Si Si O O Si O O O O O Si Si Si Si O O O Si O O O Si O O Hf O O Hf Hf Hf O O O Hf O O O O Hf O O O Hf O O Hf O O O O Hf O Hf O O Hf O O O O O O Hf Hf Hf O Hf Hf O O O Hf Hf O Hf O O O Hf O Hf O O O O O O O O Hf Hf O O Hf Gd Gd Ba O O O O O Gd Gd O O O O Ba Gd O Gd O", "tags": "0100011001001011101011011001110111101000011011110111000011000001101010102222111211211221221221212221112212222111221111111222111212112121212222111111111111111111111", "positions_angstrom": [[2.609, 7.785, 8.515], [6.742, 7.303, 12.473], [5.663, 5.964, 8.732], [4.306, 8.141, 6.567], [8.296, 1.01, 6.404], [8.366, 8.75, 11.0], [8.869, 10.105, 11.709], [8.242, 5.737, 7.727], [5.286, 4.387, 8.666], [10.493, 9.985, 14.017], [10.488, 8.053, 6.681], [6.395, 3.799, 7.657], [10.458, 4.124, 13.016], [2.153, 3.563, 5.947], [5.287, 3.692, 10.126], [1.525, 10.049, 9.15], [0.08, 5.427, 12.067], [8.825, 5.439, 6.241], [1.332, 8.414, 9.243], [3.838, 4.085, 8.004], [4.011, 1.558, 9.408], [1.265, 6.374, 12.638], [0.274, 1.742, 6.237], [8.043, 0.953, 11.594], [4.602, 8.662, 16.179], [6.728, 1.001, 6.734], [0.624, 3.317, 6.481], [6.844, 6.19, 15.498], [7.717, 6.536, 10.031], [10.307, 10.405, 11.007], [6.477, 1.127, 8.362], [5.28, 0.506, 9.39], [9.224, 6.306, 12.008], [5.684, 0.261, 10.884], [5.324, 6.279, 14.964], [6.797, 8.0, 7.751], [1.103, 3.616, 9.644], [1.538, 8.068, 6.163], [9.853, 0.628, 8.431], [2.889, 5.972, 6.492], [6.051, 10.086, 6.31], [1.826, 7.898, 12.342], [0.608, 2.118, 10.06], [4.785, 4.361, 5.587], [4.105, 2.273, 12.046], [2.618, 3.662, 10.198], [3.938, 2.743, 10.535], [0.375, 0.556, 9.675], [9.567, 6.902, 5.943], [0.258, 4.73, 10.509], [8.216, 1.638, 16.523], [7.971, 7.246, 11.487], [9.976, 4.324, 5.911], [4.895, 9.647, 8.631], [7.15, 6.618, 8.544], [6.222, 2.207, 5.75], [7.688, 5.006, 14.737], [1.327, 8.005, 10.777], [7.487, 4.775, 5.478], [0.604, 3.731, 8.035], [3.409, 4.463, 6.47], [5.507, 8.925, 7.313], [6.265, 3.812, 6.036], [7.343, 3.521, 14.22], [3.373, 8.06, 12.675], [0.049, 7.833, 8.333], [0.039, 9.537, 15.531], [2.859, 7.511, 6.931], [0.349, 1.075, 13.883], [9.984, 9.557, 6.332], [8.48, 2.486, 15.017], [9.77, 0.587, 6.824], [8.851, 3.604, 22.508], [1.858, 8.855, 22.515], [7.102, 10.268, 22.993], [3.602, 1.209, 24.522], [0.099, 4.73, 20.916], [0.091, 0.839, 18.809], [1.914, 3.633, 20.338], [5.353, 2.356, 24.096], [7.561, 7.615, 15.579], [7.061, 4.87, 20.889], [3.607, 8.9, 24.473], [0.065, 3.007, 14.639], [3.289, 7.87, 19.305], [1.854, 6.133, 22.705], [7.104, 6.459, 24.518], [3.47, 4.893, 16.805], [7.103, 5.018, 22.992], [1.854, 3.605, 22.511], [5.754, 7.25, 19.131], [5.356, 3.602, 22.509], [3.603, 10.268, 22.997], [0.074, 4.297, 16.141], [8.853, 8.853, 22.512], [7.022, 5.695, 19.012], [0.105, 6.459, 24.52], [5.352, 0.881, 22.708], [7.104, 1.21, 24.518], [8.807, 4.607, 18.869], [10.329, 6.055, 19.071], [4.349, 1.358, 16.683], [8.852, 2.356, 24.093], [3.605, 3.651, 24.467], [3.621, 9.994, 20.821], [1.856, 7.604, 24.098], [1.854, 0.883, 22.707], [0.103, 1.211, 24.52], [3.605, 6.457, 24.518], [3.55, 4.688, 20.918], [0.294, 7.568, 20.35], [1.536, 4.92, 18.815], [0.103, 10.27, 22.996], [3.604, 5.018, 22.992], [8.985, 8.836, 20.366], [1.671, 10.1, 18.733], [5.331, 3.314, 20.494], [1.77, 3.882, 17.001], [8.443, 7.179, 19.332], [5.499, 10.359, 14.258], [3.654, 2.261, 20.212], [5.354, 7.605, 24.094], [1.854, 2.356, 24.096], [0.103, 8.901, 24.471], [5.291, 8.917, 20.146], [1.942, 2.756, 15.299], [7.078, 2.298, 20.398], [8.853, 0.88, 22.705], [1.886, 8.819, 20.323], [5.352, 8.853, 22.509], [5.634, 10.342, 16.366], [7.114, 9.578, 20.791], [5.354, 6.13, 22.703], [10.388, 2.247, 20.186], [7.101, 8.902, 24.468], [5.457, 4.296, 18.813], [7.104, 3.652, 24.47], [9.217, 9.841, 18.643], [0.1, 3.652, 24.467], [0.103, 5.02, 22.993], [8.854, 7.605, 24.097], [8.854, 6.132, 22.706], [0.105, 10.114, 20.842], [8.743, 3.36, 20.468], [3.478, 0.793, 18.681], [4.235, 6.904, 17.459], [2.954, 0.865, 14.041], [9.711, 1.633, 17.151], [5.916, 2.898, 14.646], [6.553, 5.602, 17.012], [7.435, 3.278, 12.65], [7.053, 2.41, 17.27], [9.158, 8.555, 16.746], [5.219, 8.082, 13.77], [9.069, 9.718, 13.28], [1.134, 9.125, 13.191], [1.774, 2.332, 18.364], [0.004, 7.049, 17.456], [8.244, 3.192, 10.339], [6.133, 1.335, 12.681], [7.682, 0.101, 16.261], [5.288, 3.529, 16.666], [5.33, 10.049, 18.507]]}, "structure_after_r2SCAN": {"cell_angstrom": [10.5, 10.5, 30.0], "elements": "O O O O O O Si O Si Si Si O O O O O Si Si Si O O O O O O Si Si Si O O O Si O O O O Si O O O O Si O O O O Si Si O O Si Si O O Si O O O O O Si Si Si Si O O O Si O O O Si O O Hf O O Hf Hf Hf O O O Hf O O O O Hf O O O Hf O O Hf O O O O Hf O Hf O O Hf O O O O O O Hf Hf Hf O Hf Hf O O O Hf Hf O Hf O O O Hf O Hf O O O O O O O O Hf Hf O O Hf Gd Gd Ba O O O O O Gd Gd O O O O Ba Gd O Gd O", "tags": "0100011001001011101011011001110111101000011011110111000011000001101010102222111211211221221221212221112212222111221111111222111212112121212222111111111111111111111", "positions_angstrom": [[2.609, 7.785, 8.515], [6.753, 7.352, 12.399], [5.663, 5.964, 8.732], [4.306, 8.141, 6.567], [8.296, 1.01, 6.404], [8.417, 8.733, 10.884], [8.847, 10.104, 11.616], [8.242, 5.737, 7.727], [5.286, 4.387, 8.666], [10.349, 9.914, 13.992], [10.488, 8.053, 6.681], [6.395, 3.799, 7.657], [10.388, 4.071, 12.94], [2.153, 3.563, 5.947], [5.287, 3.681, 10.12], [1.531, 10.038, 9.15], [0.065, 5.402, 12.043], [8.825, 5.439, 6.241], [1.324, 8.406, 9.242], [3.838, 4.085, 8.004], [4.013, 1.563, 9.38], [1.267, 6.319, 12.623], [0.274, 1.742, 6.237], [8.026, 0.955, 11.458], [4.413, 8.554, 16.085], [6.728, 1.001, 6.734], [0.624, 3.317, 6.481], [6.587, 6.143, 15.413], [7.729, 6.493, 10.019], [10.325, 10.42, 11.009], [6.477, 1.127, 8.362], [5.276, 0.505, 9.382], [9.232, 6.317, 11.995], [5.639, 0.202, 10.877], [5.141, 6.103, 14.716], [6.797, 8.0, 7.751], [1.113, 3.618, 9.635], [1.538, 8.068, 6.163], [9.853, 0.628, 8.431], [2.889, 5.972, 6.492], [6.051, 10.086, 6.31], [1.746, 7.869, 12.322], [0.657, 2.108, 10.04], [4.785, 4.361, 5.587], [4.081, 2.23, 12.014], [2.625, 3.677, 10.194], [3.935, 2.742, 10.518], [0.386, 0.555, 9.668], [9.567, 6.902, 5.943], [0.263, 4.735, 10.484], [7.958, 1.612, 16.437], [7.995, 7.256, 11.441], [9.976, 4.324, 5.911], [4.895, 9.647, 8.631], [7.15, 6.618, 8.544], [6.222, 2.207, 5.75], [7.528, 4.938, 14.815], [1.238, 7.974, 10.764], [7.487, 4.775, 5.478], [0.604, 3.731, 8.035], [3.409, 4.463, 6.47], [5.507, 8.925, 7.313], [6.265, 3.812, 6.036], [7.185, 3.504, 14.183], [3.29, 8.119, 12.574], [0.049, 7.833, 8.333], [-0.188, 9.482, 15.51], [2.859, 7.511, 6.931], [0.218, 0.999, 13.843], [9.984, 9.557, 6.332], [8.282, 2.388, 14.914], [9.77, 0.587, 6.824], [8.486, 3.562, 22.404], [1.493, 8.813, 22.411], [6.737, 10.227, 22.889], [3.237, 1.167, 24.418], [-0.258, 4.712, 20.819], [-0.239, 0.81, 18.764], [1.576, 3.616, 20.247], [4.988, 2.314, 23.992], [7.252, 7.602, 15.411], [6.701, 4.844, 20.8], [3.242, 8.858, 24.369], [-0.116, 2.922, 14.544], [2.926, 7.861, 19.254], [1.49, 6.091, 22.601], [6.739, 6.418, 24.413], [3.129, 4.881, 16.716], [6.738, 4.977, 22.888], [1.489, 3.563, 22.407], [5.396, 7.186, 19.194], [4.992, 3.56, 22.405], [3.238, 10.226, 22.892], [-0.226, 4.207, 16.015], [8.488, 8.811, 22.407], [6.688, 5.687, 18.937], [-0.26, 6.418, 24.416], [4.987, 0.84, 22.604], [6.739, 1.168, 24.414], [8.456, 4.6, 18.798], [9.976, 6.025, 19.015], [4.104, 1.286, 16.563], [8.488, 2.315, 23.989], [3.24, 3.609, 24.363], [3.26, 9.974, 20.733], [1.491, 7.562, 23.993], [1.489, 0.841, 22.603], [-0.262, 1.169, 24.416], [3.24, 6.416, 24.414], [3.186, 4.677, 20.813], [-0.068, 7.569, 20.246], [1.189, 4.903, 18.738], [-0.261, 10.228, 22.892], [3.239, 4.977, 22.887], [8.629, 8.818, 20.269], [1.329, 10.079, 18.661], [4.985, 3.334, 20.387], [1.44, 3.877, 16.944], [8.102, 7.178, 19.205], [5.323, 10.327, 14.24], [3.327, 2.264, 20.123], [4.989, 7.563, 23.989], [1.489, 2.314, 23.991], [-0.262, 8.859, 24.367], [4.939, 8.884, 20.111], [1.726, 2.725, 15.269], [6.711, 2.3, 20.263], [8.488, 0.838, 22.601], [1.526, 8.809, 20.249], [4.987, 8.812, 22.404], [5.381, 10.258, 16.324], [6.76, 9.554, 20.708], [4.989, 6.089, 22.599], [10.004, 2.225, 20.111], [6.736, 8.86, 24.364], [5.134, 4.293, 18.689], [6.739, 3.611, 24.365], [8.885, 9.827, 18.572], [-0.264, 3.61, 24.362], [-0.262, 4.978, 22.889], [8.489, 7.563, 23.992], [8.49, 6.09, 22.601], [-0.25, 10.093, 20.755], [8.378, 3.342, 20.376], [3.162, 0.767, 18.585], [3.892, 6.872, 17.462], [2.836, 0.863, 13.949], [9.436, 1.584, 17.094], [5.736, 2.88, 14.522], [6.206, 5.71, 16.954], [7.365, 3.299, 12.615], [6.808, 2.452, 17.134], [8.861, 8.486, 16.679], [5.144, 8.04, 13.689], [8.941, 9.702, 13.197], [0.993, 9.027, 13.205], [1.431, 2.329, 18.314], [-0.298, 6.951, 17.37], [8.238, 3.25, 10.346], [6.118, 1.264, 12.682], [7.405, 0.077, 16.208], [4.969, 3.518, 16.512], [5.013, 9.953, 18.429]]}, "run_times": ["melt and quench of 2 cells with the learned potential PET-MAD, 64 runs (163 atoms): 2,073 to 5,103 s each on 4 vCPUs (AMD EPYC, Intel Xeon).", "r²SCAN relaxation in VASP, 128 runs (163 atoms): 1,079 to 4,768 s each on 16 vCPUs (AMD EPYC, Intel Xeon).", "HSE06 single point in VASP, 4 runs (163 atoms): 1,829 to 2,457 s each on 16 vCPUs (AMD EPYC, Intel Xeon)."]}